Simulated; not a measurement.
{"formula": "Na2ThGeSe4", "space_group": "P2/m", "property": "band gap", "method": {"name": "HSE06, without phonons or spin–orbit coupling, but for the values that name the coupling", "program": "dft", "known_error": "In our tests on 150 semiconductors to which it gave 1 to 4 eV, HSE06 missed the measured gap by 0.3 eV on average, and was up to about 1 eV too narrow in ionic ones."}, "notes": ["The change that spin–orbit coupling makes to the gap is from HSE06 made self-consistent with it.", "Coordinates of k are in the reciprocal axes of the conventional cell."], "structure": {"cell": {"a": 7.205, "b": 4.203, "c": 7.196, "beta": 109.15}, "sites": [["Na", "1a", 0, 0, 0], ["Na", "1e", 0.5, 0.5, 0], ["Th", "1f", 0, 0.5, 0.5], ["Ge", "1g", 0.5, 0, 0.5], ["Se", "2m", 0.2498, 0, 0.7358], ["Se", "2n", 0.2587, 0.5, 0.2704]], "relaxed_in": "r²SCAN+rVV10", "starting_structure": "a calculated one from the Alexandria database"}, "values": {"band_gap_eV": 1.86, "gap_type": "indirect", "valence_top_at": "zone-boundary point k = (0, 0.5, 0)", "conduction_bottom_at": "Γ", "least_direct_gap_eV": 2.16, "least_direct_gap_at": "zone-boundary point k = (0.5, 0, −0.5)", "band_gap_with_spin_orbit_eV": 1.85, "least_direct_gap_with_spin_orbit_eV": 2.16}, "ground_state": {"method": "r²SCAN+rVV10", "program": "dft", "energy_above_hull_meV_per_atom": 56, "band_gap_eV": 1.6, "band_gap_with_spin_orbit_eV": 1.59, "magnetic_order": "none"}, "run_times": {"this_property": ["HSE06 single point with band energies (8 atoms, 48 k-points, bands at 5 k-points): 29 s on 16 vCPUs (Intel Xeon).", "HSE06 single point (8 atoms, 16 k-points): 9 s on 16 vCPUs (Intel Xeon).", "HSE06+SOC single point (8 atoms, 16 k-points): 43 s on 16 vCPUs (Intel Xeon).", "Together these used 22 vCPU-minutes."]}}